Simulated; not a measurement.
{"material": "amorphous Y₀.₇Si₀.₃O₁.₆₅ on monolayer MoS₂", "family": "amorphous insulators on monolayer channels", "design": {"channel": "MoS2", "host": "Y", "guest": "Si", "share": 0.3, "nitrogen": 0}, "what": "one cell of amorphous Y₀.₇Si₀.₃O₁.₆₅", "formula": "Y28O66Si12", "method": "Quenched from the melt with the learned potential PET-MAD, which also gave the vibrations, and relaxed with its cell in r²SCAN (our DFT code). The gap with vibrations is from one snapshot, so its difference from the gap at rest is noisy. A gap is at Γ. It passes over one filled level for every 20 anions, and up to as many empty ones that are spread over fewer than ten atoms. The optical permittivity is from r²SCAN in VASP.", "check_against_measurements": {"summary": "This method failed its check, against 20 barriers for holes by photoemission on MoS₂ and WS₂ of one or more layers. A change of insulator was 1.31 eV off (root mean square), where 0.5 was allowed and predicting no change gives 1.28. The values were 1.0 eV off, and the worst, one each of TiO₂ and ZnO, 2.5 eV. Three changes of channel on silica were 0.95 eV off, against 0.57. Six conduction edges by internal photoemission were from 0.4 eV too low to 1.4 eV too high. These figures are from before hydrogen was tethered to the anions in the melt. The channel's gap, which the barrier for electrons subtracts, is unchecked, as are the density, the permittivity and the bonds.", "properties": {}}, "caveats": ["By our own rule, a cell is partly crystallised if its cations' strongest Bragg peak is over half a perfect crystal's. Glassy ones have 0.15 to 0.4 of it, and some lie between.", "The hybrid's gaps of these glasses can miss those of real films by about 2 eV either way. Silica's is 9.9 eV against a measured 8.9 (Afanas'ev and Stesmans, 2000)."], "quench_ps": 13.8, "partly_crystallised": false, "density_g_cm3": 4.32, "optical_permittivity_zz": 3.303, "gap_ev": {"r2scan": 4.631, "hse06": 5.645, "dielectric_dependent_pbe0": 6.87, "dielectric_dependent_pbe0_with_vibrations": 6.769}, "cations": {"Si": {"anions_around": 4.0, "median_bond_angstrom": 1.632}, "Y": {"anions_around": 6.714, "median_bond_angstrom": 2.325}}, "largest_force_left_ev_angstrom": 0.03, "structure_from_learned_potential": {"lattice_angstrom": [[11.46, 0.0, 0.0], [0.0, 11.46, 0.0], [0.0, 0.0, 11.46]], "sites_fractional": [["Si", 0.8062, 0.2184, 0.4771], ["O", 0.0734, 0.4575, 0.1537], ["O", 0.1637, 0.5961, 0.9956], ["Si", 0.9497, 0.3556, 0.9346], ["Y", 0.3292, 0.0092, 0.2968], ["O", 0.0717, 0.3854, 0.8655], ["O", 0.5226, 0.243, 0.1019], ["Y", 0.8086, 0.4834, 0.4727], ["O", 0.6414, 0.1506, 0.9423], ["O", 0.5184, 0.3287, 0.4815], ["O", 0.3158, 0.7092, 0.387], ["O", 0.9922, 0.6926, 0.1075], ["O", 0.7501, 0.7548, 0.0109], ["O", 0.8832, 0.1012, 0.4584], ["Y", 0.4029, 0.9621, 0.6433], ["Si", 0.9296, 0.9083, 0.7824], ["Y", 0.9987, 0.3618, 0.6813], ["O", 0.8951, 0.4637, 0.0073], ["Si", 0.6462, 0.7067, 0.9229], ["Y", 0.5674, 0.0484, 0.1246], ["O", 0.2756, 0.2106, 0.9472], ["Si", 0.5628, 0.2294, 0.574], ["Y", 0.8907, 0.6417, 0.9364], ["Y", 0.6319, 0.9825, 0.8284], ["O", 0.5932, 0.9368, 0.6351], ["O", 0.3426, 0.3517, 0.7302], ["O", 0.6018, 0.3787, 0.9482], ["Y", 0.5122, 0.5059, 0.5609], ["O", 0.6361, 0.7877, 0.8074], ["O", 0.0916, 0.6835, 0.6379], ["O", 0.2835, 0.2381, 0.3704], ["O", 0.3017, 0.4744, 0.4939], ["Y", 0.6993, 0.4276, 0.7814], ["Y", 0.4729, 0.5098, 0.0741], ["O", 0.1107, 0.2678, 0.5678], ["Y", 0.5149, 0.742, 0.3669], ["O", 0.5856, 0.4396, 0.2142], ["O", 0.8691, 0.6834, 0.5437], ["O", 0.9066, 0.8531, 0.2914], ["Y", 0.2962, 0.2653, 0.5637], ["Si", 0.092, 0.5945, 0.1178], ["O", 0.9923, 0.4988, 0.54], ["Si", 0.1446, 0.9559, 0.633], ["Y", 0.1893, 0.4096, 0.3241], ["Y", 0.8992, 0.3601, 0.1977], ["Y", 0.5895, 0.9991, 0.4368], ["O", 0.2381, 0.849, 0.6672], ["Y", 0.0739, 0.1422, 0.4212], ["O", 0.1663, 0.6229, 0.2415], ["O", 0.2318, 0.0662, 0.609], ["Y", 0.202, 0.3704, 0.0125], ["Y", 0.2704, 0.6574, 0.5639], ["Si", 0.6655, 0.5423, 0.2695], ["O", 0.3944, 0.66, 0.1816], ["Y", 0.4604, 0.2944, 0.2848], ["O", 0.0556, 0.976, 0.7462], ["O", 0.8447, 0.9913, 0.8613], ["O", 0.2528, 0.8318, 0.2019], ["O", 0.5632, 0.9142, 0.9906], ["O", 0.4428, 0.0545, 0.8093], ["O", 0.9822, 0.7924, 0.8499], ["O", 0.6222, 0.5608, 0.4047], ["O", 0.4581, 0.1358, 0.5677], ["O", 0.5043, 0.5063, 0.7543], ["O", 0.633, 0.6649, 0.2117], ["O", 0.1412, 0.0234, 0.2928], ["O", 0.2874, 0.5868, 0.7511], ["O", 0.6765, 0.1641, 0.5152], ["O", 0.9886, 0.2582, 0.0322], ["Y", 0.8736, 0.0942, 0.0199], ["O", 0.7918, 0.3054, 0.3675], ["O", 0.9276, 0.5587, 0.746], ["Y", 0.8904, 0.8789, 0.4766], ["Y", 0.2251, 0.032, 0.9721], ["O", 0.0668, 0.9382, 0.5177], ["O", 0.0464, 0.0018, 0.0443], ["O", 0.0377, 0.2962, 0.3159], ["O", 0.5517, 0.8875, 0.242], ["O", 0.7146, 0.5904, 0.8764], ["O", 0.8047, 0.5173, 0.2743], ["O", 0.7631, 0.2622, 0.0958], ["O", 0.2707, 0.8489, 0.9293], ["O", 0.4816, 0.6937, 0.5603], ["O", 0.6938, 0.5292, 0.6187], ["Si", 0.6422, 0.2684, 0.0266], ["Y", 0.7427, 0.8269, 0.1923], ["O", 0.3608, 0.4475, 0.9296], ["O", 0.5022, 0.1134, 0.3035], ["O", 0.4204, 0.9202, 0.446], ["O", 0.5877, 0.2766, 0.7031], ["Y", 0.1704, 0.7254, 0.8335], ["O", 0.7589, 0.0081, 0.1401], ["Y", 0.676, 0.7519, 0.6243], ["Si", 0.2812, 0.7039, 0.253], ["Y", 0.4147, 0.8228, 0.0537], ["Si", 0.3715, 0.4794, 0.7906], ["O", 0.3241, 0.4024, 0.1786], ["O", 0.5208, 0.6711, 0.9781], ["O", 0.3631, 0.0137, 0.1051], ["O", 0.8614, 0.3142, 0.8314], ["Si", 0.9697, 0.6163, 0.6217], ["O", 0.8497, 0.8754, 0.6701], ["O", 0.8385, 0.3101, 0.5823], ["Y", 0.4467, 0.2325, 0.8625], ["Y", 0.0595, 0.885, 0.1897], ["O", 0.6913, 0.8328, 0.4376]]}, "structure_after_r2scan": {"lattice_angstrom": [[11.266, 0.111, 0.118], [0.111, 11.593, -0.11], [0.118, -0.11, 11.43]], "sites_fractional": [["Si", 0.811, 0.2206, 0.482], ["O", 0.0709, 0.4813, 0.1783], ["O", 0.1094, 0.6171, 0.9926], ["Si", 0.9523, 0.3553, 0.9368], ["Y", 0.3397, 0.0198, 0.3004], ["O", 0.0762, 0.3878, 0.8685], ["O", 0.5249, 0.2386, 0.1037], ["Y", 0.8105, 0.4818, 0.4722], ["O", 0.6421, 0.149, 0.9365], ["O", 0.5187, 0.3262, 0.4889], ["O", 0.3099, 0.6793, 0.3772], ["O", 0.9318, 0.683, 0.1221], ["O", 0.7465, 0.7545, 0.9947], ["O", 0.8931, 0.1056, 0.4646], ["Y", 0.4024, 0.9644, 0.6448], ["Si", 0.9263, 0.9035, 0.7775], ["Y", 0.0044, 0.3693, 0.6841], ["O", 0.8932, 0.4607, 0.0136], ["Si", 0.6441, 0.7019, 0.9113], ["Y", 0.581, 0.044, 0.1246], ["O", 0.2792, 0.2184, 0.9651], ["Si", 0.564, 0.2265, 0.5776], ["Y", 0.8929, 0.6349, 0.9304], ["Y", 0.638, 0.978, 0.8259], ["O", 0.5941, 0.9383, 0.6345], ["O", 0.3313, 0.3485, 0.7423], ["O", 0.6033, 0.3752, 0.9511], ["Y", 0.5081, 0.5069, 0.5606], ["O", 0.6261, 0.7828, 0.799], ["O", 0.0889, 0.692, 0.6291], ["O", 0.29, 0.2361, 0.3746], ["O", 0.3059, 0.47, 0.5056], ["Y", 0.6965, 0.4203, 0.7771], ["Y", 0.4757, 0.5113, 0.0722], ["O", 0.1164, 0.2785, 0.5624], ["Y", 0.5141, 0.7475, 0.3656], ["O", 0.585, 0.4383, 0.2153], ["O", 0.8676, 0.6766, 0.5373], ["O", 0.9171, 0.8628, 0.2899], ["Y", 0.3027, 0.2688, 0.568], ["Si", 0.0555, 0.6116, 0.1266], ["O", 0.0038, 0.4987, 0.5282], ["Si", 0.144, 0.9495, 0.624], ["Y", 0.1872, 0.4065, 0.343], ["Y", 0.9011, 0.3568, 0.2], ["Y", 0.5983, 0.9977, 0.4391], ["O", 0.2419, 0.8496, 0.6665], ["Y", 0.0817, 0.1437, 0.4261], ["O", 0.1333, 0.6884, 0.2215], ["O", 0.2247, 0.0625, 0.5971], ["Y", 0.1968, 0.3719, 0.03], ["Y", 0.2719, 0.6611, 0.5647], ["Si", 0.6636, 0.541, 0.2696], ["O", 0.3688, 0.6526, 0.1573], ["Y", 0.465, 0.2942, 0.2852], ["O", 0.0493, 0.9709, 0.7348], ["O", 0.8441, 0.9914, 0.8587], ["O", 0.2808, 0.8458, 0.2253], ["O", 0.5632, 0.9184, 0.9837], ["O", 0.4211, 0.0561, 0.8167], ["O", 0.978, 0.7919, 0.8476], ["O", 0.6181, 0.564, 0.4049], ["O", 0.4598, 0.1333, 0.5692], ["O", 0.497, 0.4974, 0.7556], ["O", 0.63, 0.6596, 0.2068], ["O", 0.1489, 0.0352, 0.2889], ["O", 0.2793, 0.5859, 0.7519], ["O", 0.682, 0.1623, 0.5192], ["O", 0.9979, 0.2624, 0.0347], ["Y", 0.8867, 0.0896, 0.0178], ["O", 0.7935, 0.3029, 0.3709], ["O", 0.9347, 0.5568, 0.7357], ["Y", 0.8956, 0.8679, 0.4735], ["Y", 0.2461, 0.0359, 0.9692], ["O", 0.0742, 0.9228, 0.5061], ["O", 0.0603, 0.0033, 0.0413], ["O", 0.0427, 0.2925, 0.3135], ["O", 0.5589, 0.8826, 0.234], ["O", 0.7155, 0.5853, 0.8651], ["O", 0.8043, 0.513, 0.2773], ["O", 0.7666, 0.253, 0.0951], ["O", 0.2716, 0.8441, 0.9423], ["O", 0.4762, 0.6958, 0.5602], ["O", 0.6909, 0.5265, 0.6178], ["Si", 0.6449, 0.2635, 0.0253], ["Y", 0.7632, 0.8109, 0.1803], ["O", 0.3476, 0.4592, 0.9375], ["O", 0.5167, 0.1135, 0.3068], ["O", 0.4271, 0.9178, 0.4444], ["O", 0.585, 0.2697, 0.7088], ["Y", 0.169, 0.7307, 0.8401], ["O", 0.7734, 0.9938, 0.1292], ["Y", 0.6746, 0.7466, 0.6184], ["Si", 0.2729, 0.7093, 0.2474], ["Y", 0.4227, 0.8237, 0.061], ["Si", 0.3607, 0.4777, 0.7956], ["O", 0.3204, 0.4012, 0.1905], ["O", 0.5205, 0.669, 0.975], ["O", 0.3718, 0.0178, 0.1082], ["O", 0.8656, 0.3142, 0.8328], ["Si", 0.9746, 0.6148, 0.6118], ["O", 0.8435, 0.8689, 0.6686], ["O", 0.8401, 0.3151, 0.5863], ["Y", 0.4455, 0.233, 0.8683], ["Y", 0.0771, 0.8969, 0.194], ["O", 0.6926, 0.8273, 0.4355]]}, "run_times": ["r²SCAN and HSE06 on the channel in our DFT code, 2 runs (3 to 12 atoms): 8 to 30 s each on 16 vCPUs (AMD EPYC, Intel Xeon).", "melt, quench and vibrations of the glass with PET-MAD, 6 runs (106 atoms): 1,943 to 2,225 s each on 4 vCPUs (AMD EPYC).", "r²SCAN relaxation of the glass in our DFT code, 6 runs (106 atoms): 108 to 1,017 s each on 16 vCPUs (AMD EPYC, Intel Xeon).", "levels of the glass in our DFT code, once with HSE06 and twice with dielectric-dependent PBE0, 6 runs (106 atoms): 289 to 596 s each on 16 vCPUs (AMD EPYC, Intel Xeon).", "melt and quench of the film with PET-MAD, 16 runs (126 atoms): 1,366 to 2,150 s each on 4 vCPUs (AMD EPYC).", "relaxation of the sheet on the film with PET-MAD and D3, 16 runs (162 atoms): 492 to 650 s each on 4 vCPUs (AMD EPYC).", "r²SCAN+rVV10 relaxation of the stack in our DFT code, 16 runs (162 atoms): 65 to 199 s each on 16 vCPUs (AMD EPYC, Intel Xeon)."]}